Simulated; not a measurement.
{"formula": "Mn2RuSi", "space_group": "F-43m", "property": "orbital make-up of the electronic states", "method": {"name": "r²SCAN, with Löwdin's projections of the states", "program": "our DFT code", "known_error": "In our tests on 61 crystals, our DFT code and VASP agreed within 0.05 eV on a centre and 1 point on a share nine times in ten, but another choice of orbitals often changes a share by 10 to 60% of itself, and typically moves a centre by 0.1 eV, or by 0.3 for an early metal's d and 0.7 for a metal's p."}, "notes": ["Our DFT code projects the states on free atoms' orbitals, made orthogonal by Löwdin's method, and our own script averages over energy, so counts and shares are approximate.", "A shell's centre is the mean energy of the middle 80% of its filled states, over all its element's atoms, and its marks are the means around their 10% and 90% points. Its count includes its share of the bonds, so a formally empty shell has one too.", "Energies are from the Fermi level, and states are counted down to −12 eV, or −17 for Si 3p. A shell may have gaps between its marks, so its centre is a mean and needn't be a level. Weight in a distant band can pull a mark far out, and the centre too.", "Densities of states are of both spins, and are converged to about 5%, except beside narrow peaks and in dips. Those at the Fermi level are averaged over about 0.1 eV, so beside a steep edge they take in its tail.", "The rest of the states lies in shells that aren't named, such as most elements' outer s, or in no orbital, as between the atoms. Most metals' empty p shells aren't projected on, so their neighbours' counts and shares take in part of that weight.", "The remaining notes are on the crystal's structure and ground state.", "r²SCAN can give a metal moments that are too large, or that the real one lacks, and can choose the wrong order.", "r²SCAN's large moments on Mn made several metals' volumes over 5% too large in our tests."], "caution": "The crystal's structure or ground state is in some doubt; see the notes after the results.", "values": {"filled_shells": {"Mn 3d": {"electrons_per_atom": 5.7, "centre_eV": -3.04, "lower_mark_eV": -5.1, "upper_mark_eV": -1.0}, "Ru 4d": {"electrons_per_atom": 7.6, "centre_eV": -3.2, "lower_mark_eV": -5.8, "upper_mark_eV": -1.1}, "Si 3p": {"electrons_per_atom": 3.1, "centre_eV": -4.72, "lower_mark_eV": -6.8, "upper_mark_eV": -1.5}}, "states_at_the_fermi_level_per_eV_per_atom": 0.56, "mean_states_per_eV_per_atom_in_ranges_from_the_fermi_level": {"−1.5 to 0 eV": 0.6, "−0.3 to 0 eV": 0.33, "0 to 0.3 eV": 0.85, "0 to 1.5 eV": 0.72}, "shares_at_the_fermi_level_percent": {"Mn 3d": 58, "Ru 4d": 24, "Si 3p": 11, "the rest": 8}, "states_at_the_fermi_level_per_eV_per_atom_of_its_element": {"Mn 3d": 0.65, "Ru 4d": 0.54, "Si 3p": 0.24}}, "structure": {"cell": {"a": 5.88}, "sites": [["Mn", "4a", 0, 0, 0], ["Mn", "4c", 0.25, 0.25, 0.25], ["Ru", "4b", 0.5, 0.5, 0.5], ["Si", "4d", 0.75, 0.75, 0.75]], "relaxed_in": "r²SCAN", "starting_structure": "a calculated one from the Materials Project"}, "ground_state": {"method": "r²SCAN", "program": "our DFT code", "energy_above_hull_meV_per_atom": 58, "magnetic_order": "antiferromagnetic"}, "notes_on_the_results": {"notes": ["Within 1.5 eV of the Fermi level the density of states, per eV and atom and averaged over about 0.1 eV, is highest (0.92) at −1.15 eV. It stays above half of that from −1.48 to −0.38 eV. Within 1.5 eV of the Fermi level it is lowest (0.30) at −0.20 eV.", "The remaining notes are on the crystal's structure and ground state.", "In its magnetic order, a distortion strains the crystal by up to 0.6% and shifts atoms by up to 0.04 Å, which is averaged out in the structure that is given."]}, "run_times": {"this_property": ["Our DFT code, r²SCAN single point with density of states (8 atoms, 10×10×10 k-mesh, 19×19×19 k-mesh for the density of states, spin-polarised): 43 s on 16 vCPUs (AMD EPYC)."]}}